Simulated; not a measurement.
{"formula": "MgPd2Al2", "space_group": "P-3m1", "property": "optical response and colour of a metal", "method": {"name": "r²SCAN", "program": "dft", "known_error": "In our tests on 21 metals, its reflectance near 633 nm missed the measured one by 4 percentage points in the median, but by 19 to 28 in copper, TiN and AuAl₂, and in an earlier test by 38 in VN."}, "notes": ["The spectrum is that of independent particles, without local fields or spin–orbit coupling. The free electrons' damping isn't calculated, but taken as 0.1 eV. The transitions between bands are smeared by 0.1 eV, and their lifetimes, which would smooth peaks and dips, are left out.", "A reflectance is a flat surface's at normal incidence, and the colour is that of its mirror reflection in daylight. They and ε are means over polarisations. The film is free-standing and has that mean ε, and the sunlight is AM1.5G. The sphere is far smaller than the wavelength, and a value for a range is a mean over photon energy. The dip is the lowest clear local minimum from 390 to 750 nm, and its place is only rough.", "The lowest plasmon is taken as the first energy at which ε₁ rises through zero with an ε₂ under 2, or under 5 if that zero is sharp. The strongest peak of energy loss can lie far higher. Over 8 eV ε₁ often grazes zero, so the plasmon can be many eV wide, and another zero could have counted. Its energy hasn't been tested against measurement."], "values": {"unscreened_plasma_energy_of_free_electrons_eV": 6.72, "polarisation_of_plasmon_and_onset": "none, as they are those of the mean ε", "lowest_plasmon_eV": 15.64, "interband_onset_eV": null, "reflectance_percent": {"450 nm": 45, "550 nm": 48, "633 nm": 64, "650 nm": 65}, "permittivity_at_633_nm": {"ε1": -6.2, "ε2": 8.4}, "dip_in_reflectance": {"wavelength_nm": 520, "reflectance_percent": 39}, "interband_ε2": {"0.5 eV": 22, "0.75 eV": 17, "1 eV": 22, "1.25 eV": 15, "1.5 eV": 8.8, "2 eV": 7.8, "3 eV": 7.7, "5 eV": 4.9}, "plasmonic_quality_−ε1/ε2_at_633_nm": 0.74, "colour_CIELAB": {"L*": 77, "a*": 13, "b*": 8, "C*": 15}, "sunlight_absorbed_by_an_opaque_piece_percent": 33, "daylight_through_a_10_nm_film_percent": 47, "width_of_hyperbolic_range_eV": 0.0, "absorption_of_a_small_sphere_in_water_um2_per_um3": {"400 to 700 nm": 29, "700 to 1350 nm": 5.1}, "mean_interband_ε2_from_800_to_2500_nm": 17}, "structure": {"cell": {"a": 4.327, "c": 5.137}, "sites": [["Mg", "1a", 0, 0, 0], ["Pd", "2d", "1/3", "2/3", 0.1642], ["Al", "2d", "1/3", "2/3", 0.6498]], "relaxed_in": "r²SCAN", "starting_structure": "a calculated one from the Alexandria database"}, "ground_state": {"method": "r²SCAN", "program": "dft", "energy_above_hull_meV_per_atom": 61, "magnetic_order": "none"}, "notes_on_the_results": {"notes": ["The mean ε₁ first rises through zero at 2.50 eV, but with an ε₂ of 7.3 that is too damped to count as a plasmon. The lowest zero that is sharp, or has little loss, is the plasmon at 15.64 eV. By axis, the lowest plasmons are: none under 8 eV (a zero at 3.22 eV is too damped) across c and 2.29 eV along c.", "Up to 8 eV, the mean ε₂ of the transitions between bands has local peaks of 22 at 1.0 eV, 9.3 at 2.8 eV and 12 at 3.6 eV. It is already over 1 at 0.3 eV, the lowest energy that is looked at, so no onset is given. A clear window, in which it stays under 1 just above the plasmon, is looked for only where the plasmon lies under 5 eV.", "At 633 nm, by axis, ε is −5.2 + 11i across c and −8.2 + 3.2i along c. Depending on the polarisation, it reflects 56% across c and 80% along c, a contrast of 24 points.", "Between 0.5 and 5 eV, a small sphere of it in water absorbs with its most prominent peak at 2.16 eV, where its cross-section for each volume is 48 μm² per μm³ and ε is −3.2 + 2.2i for the polarisation that absorbs most. By 5 eV that cross-section has risen further, to 99. The sphere's plasmon needs ε₁ near −3.5 and a small ε₂.", "From 2.30 eV to 3.22 eV, ε₁ is negative for one polarisation and positive for another, and that is the widest of several such stretches. But to count as hyperbolic it has to be larger in size than ε₂ in both, and no such range is 0.05 eV wide. Within that stretch it comes nearest at 2.33 eV, where ε is −4.6 + 9.3i across c and 1.1 + 2.1i along c.", "The remaining notes are on the crystal's structure and ground state.", "Another structure of this formula, one from Alexandria in space group P4/mbm, lies 25 meV per atom below the crystal."]}, "run_times": {"this_property": ["r²SCAN single point with independent-particle optics (5 atoms, 900 k-points, 63 bands, k·p interpolation between the k-points): 49 s on 4 vCPUs (Intel Xeon)."]}}